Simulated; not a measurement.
{"formula": "LiPb2RhO6", "space_group": "P2_1/c", "property": "orbital make-up of the electronic states", "method": {"name": "r²SCAN, with Löwdin's projections of the states", "program": "our DFT code", "known_error": "In our tests on 61 crystals, our DFT code and VASP agreed within 0.05 eV on a centre and 1 point on a share nine times in ten, but another choice of orbitals often changes a share by 10 to 60% of itself, and typically moves a centre by 0.1 eV, or by 0.3 for an early metal's d and 0.7 for a metal's p."}, "notes": ["Our DFT code projects the states on free atoms' orbitals, made orthogonal by Löwdin's method, and our own script averages over energy, so counts and shares are approximate.", "A shell's centre is the mean energy of the middle 80% of its filled states, over all its element's atoms, and its marks are the means around their 10% and 90% points. Its count includes its share of the bonds, so a formally empty shell has one too.", "What a shell has below the lowest energy that is counted, as in the 2s bands of N, O and F, is left out, so its count can be short.", "Energies are from the valence-band top, and states are counted down to −12 eV, or −17 for Pb 6s. A shell may have gaps between its marks, so its centre is a mean and needn't be a level. Weight in a distant band can pull a mark far out, and the centre too.", "The shares of the highest filled and the lowest empty state are means over any states that are degenerate with them. Those within 0.3 eV can differ, since a flatter band nearby can outweigh that state.", "The rest of the states lies in shells that aren't named, such as most elements' outer s, or in no orbital, as between the atoms. Most metals' empty p shells aren't projected on, so their neighbours' counts and shares take in part of that weight.", "These states are calculated without spin–orbit coupling, which would split Pb 6p."], "caution": "The crystal's structure or ground state is in some doubt; see the notes after the results.", "values": {"filled_shells": {"Pb 6s": {"electrons_per_atom": 1.2, "centre_eV": -7.33, "lower_mark_eV": -8.9, "upper_mark_eV": -1.8}, "Pb 6p": {"electrons_per_atom": 0.9, "centre_eV": -4.53, "lower_mark_eV": -6.1, "upper_mark_eV": -1.7}, "Rh 4d": {"electrons_per_atom": 7.0, "centre_eV": -2.86, "lower_mark_eV": -6.0, "upper_mark_eV": -0.2}, "O 2p": {"electrons_per_atom": 4.9, "centre_eV": -3.56, "lower_mark_eV": -6.3, "upper_mark_eV": -1.6}}, "shares_within_0.3_eV_of_the_valence_band_top_percent": {"Rh 4d": 56, "O 2p": 38, "Pb 6p": 2, "Pb 6s": 1, "the rest": 2}, "shares_within_0.3_eV_of_the_conduction_band_bottom_percent": {"O 2p": 53, "Rh 4d": 26, "Pb 6s": 13, "Pb 6p": 2, "the rest": 7}, "shares_of_the_highest_filled_state_percent": {"Rh 4d": 55, "O 2p": 41, "Pb 6p": 2, "the rest": 2}, "shares_of_the_lowest_empty_state_percent": {"O 2p": 52, "Rh 4d": 36, "Pb 6s": 7, "Pb 6p": 1, "the rest": 5}}, "structure": {"cell": {"a": 5.302, "b": 5.431, "c": 9.526, "beta": 121.42}, "sites": [["Li", "2a", 0, 0, 0], ["Pb", "4e", 0.2071, 0.0547, 0.7404], ["Rh", "2d", 0.5, 0, 0.5], ["O", "4e", 0.1457, 0.2028, 0.4348], ["O", "4e", 0.225, 0.7151, 0.42], ["O", "4e", 0.4076, 0.0695, 0.272]], "relaxed_in": "r²SCAN", "starting_structure": "a calculated one from the Alexandria database"}, "ground_state": {"method": "r²SCAN", "program": "our DFT code", "energy_above_hull_meV_per_atom": 28, "magnetic_order": "none"}, "notes_on_the_results": {"notes": ["The remaining notes are on the crystal's structure and ground state.", "In r²SCAN, a gap as narrow as this crystal's is often half the real one, or less."]}, "run_times": {"this_property": ["Our DFT code, r²SCAN single point with density of states (20 atoms, 245 k-points, 770-point k-mesh for the density of states): 61 s on 16 vCPUs (Intel Xeon)."]}}